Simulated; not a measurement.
{"fragment": "Al(CH3)Br", "formula": "AlCH3Br", "face": "W(110)", "about": "Part of a network of reactions for the thermal atomic layer deposition of W on itself. The slab was cut from the crystal at rev-vdW-DF2's lattice (a = 3.172 Å), and is 6.7 Å thick, with its lowest 50% of atoms held. In rev-vdW-DF2's tests of this slab with Cl, CO and an adatom, a finer k-mesh than the energies' moved an energy of adsorption by up to 0.04 eV (2.1%), a wider cell (where the site was the same) by 0.010 eV (0.5%), and more held layers by 0.02 eV (0.8%), where the percentages are of those energies' mean size.", "method": "Plane-wave PAW DFT. rev-vdW-DF2 made the structures and vibrations, from starts that learned potentials proposed, and r²SCAN+rVV10, optB88-vdW and RPBE are single points on those structures. optB88-vdW is close kin to rev-vdW-DF2, so their agreement shows little, and RPBE has no dispersion, so it binds large fragments too weakly. A star marks what is adsorbed. Each fragment is alone in its cell on a clean face, where a film that grows is crowded and rough. Energies are electronic, with no zero-point energy unless they say so. The slab is W64, with its lowest 32 atoms held, in a cell of 1.14 nm² by 25 Å, with a dipole correction. Its k-mesh is 3×3 for structures and 3×3 for energies, which are extrapolated from a Gaussian smearing of 0.2 eV. Each energy had a search for lower electronic states. rev-vdW-DF2's also tested for a magnet, and the other methods have spin only where it found one. Free molecules and solids were relaxed in rev-vdW-DF2 too, in cells and meshes of their own, and each method has one cutoff for them and the slab. Atoms count as bonded within 1.22 times the sum of their covalent radii plus 0.1 Å, and hollows of different stacking aren't told apart. Wavenumbers are with the slab held still, so by the reduced mass the stretch of a bond to one of its atoms is too low, by up to about half where that atom is much the lighter.", "search": "The learned potential PET-MAD relaxed 112 starts, which were made by docking it at random sites. It then tried 64 changes to the lowest. Another learned potential relaxed 144 more starts. DFT relaxed 2 of the proposed structures.", "known_errors": ["Against 9 binding energies of H, O and small molecules on Ru, Rh and Ir, derived from measurements, the mean absolute error was 0.33 eV (29% of the mean size) in rev-vdW-DF2, 0.49 (43%) in r²SCAN+rVV10, 0.33 (29%) in optB88-vdW and 0.29 (25%) in RPBE. In rev-vdW-DF2, all of them were too strong. RPBE's error is mostly that of NH₃ and two alkanes, which it binds too weakly or not at all. In rev-vdW-DF2, 7 differences between them of over 0.2 eV (0.61 on average) were 25% off, and 100% had the right sign. So rev-vdW-DF2 missed our pass mark (0.2 eV and 25%, with differences under 50% off and 85% right in sign). Trends between faces are barely tested. No measured case had a halogen, a precursor or a large ligand, or was on Mo or a compound.", "In all 26 whole reactions that were checked against tabulated enthalpies (of metal halides, carbonyls and RuO₄), all four methods put the way from the gaseous precursor to the film too far uphill, by a mean 1.6 to 1.9 eV a molecule (47% to 57% of the mean size). Their spread doesn't show this error, and how it's shared among the steps is unknown.", "A random 75 early fragments were searched again, about three times as hard and from another seed. In rev-vdW-DF2 that found a state over 0.1 eV lower (3% of a mean formation energy) in 6 of them, by at most 0.8 eV. The larger ones among them had had about 50 to 65 starts on PET-MAD, where later ones have 112."], "first_starts_that_became_something_else_on_PET-MAD": {"Al(CH3)* + Br*": 66, "AlBr* + CH3*": 5, "Al* + CH3* + Br*": 3}, "formation_energy_eV": {"reaction": "Al(solid) + HBr(g) + CH4(g) → Al(CH3)Br* + H2(g)", "rev-vdW-DF2": -2.66, "r²SCAN+rVV10": -2.93, "optB88-vdW": -2.74, "RPBE": -1.84, "range": "1.09 eV, 43% of their mean size (0.27 eV without RPBE)", "signs": "agree"}, "in_rev-vdW-DF2": {"bonded": "Al to 3 W; Br to 3 W", "bonds_to_the_slab_Å": {"Al1–W(s)": [2.62, 2.72, 2.91], "Br2–W(s)": [2.68, 2.72, 2.81]}, "own_bonds_Å": {"Al1–C3": 1.96, "C3–H4": 1.1, "C3–H5": 1.1, "C3–H6": 1.1}, "bader_charge_e": 0.14, "bader_charges_e": {"Al1": 1.35, "Br2": -0.53, "C3": -0.73, "H4": 0.01, "H5": 0.01, "H6": 0.01}, "work_function_eV": {"clean": 5.02, "with_it": 4.64}, "d_band_centre_of_the_bonded_atoms_when_clean_eV": 0.0, "largest_move_of_a_slab_atom_Å": 0.09, "wavenumbers_cm-1": "60 67 78 97 101 109 130 150 237 630 632 645 1164 1394 1397 2937 3016 3021", "structure_Å": "Al1 0.00 0.00 2.16; Br2 -0.64 2.96 2.17; C3 -0.08 0.03 4.12; H4 -1.07 0.37 4.47; H5 0.69 0.70 4.54; H6 0.09 -0.98 4.51; W(s) -1.25 -0.73 -0.02; W(s) 1.56 -0.69 0.04; W(s) 0.69 1.88 0.05; W(s) -2.14 1.87 0.06; W(s) -0.30 4.52 0.02"}, "doubts": ["Some of these results are doubtful; see the notes after them."], "notes_on_the_results": {"doubts": ["In DFT 1 of its 2 starts didn't stay whole, and the lowest of those became Al(CH3)* + Br*, so this minimum may be a high and short-lived one, whose energy is no guide to how strongly the face binds it."]}, "run_times": ["a search for a fragment's poses with the learned potential PET-MAD (70 atoms): 367 s on 16 vCPUs (AMD EPYC).", "relaxations with a learned potential, and not DFT (70 atoms): 25 s on one shared H100.", "rev-vdW-DF2 relaxation of a slab, 3 runs (64 to 70 atoms): 78 to 1,281 s each on 16 vCPUs (AMD EPYC, Intel Xeon).", "rev-vdW-DF2 single point on a slab, with a search for lower electronic states, 3 runs (64 to 70 atoms): 122 to 588 s each on 16 vCPUs (AMD EPYC, Intel Xeon).", "r²SCAN+rVV10 single point on a slab, with a search for lower electronic states, 2 runs (64 to 70 atoms): 151 to 319 s each on 16 vCPUs (AMD EPYC, Intel Xeon).", "optB88-vdW single point on a slab, with a search for lower electronic states, 2 runs (64 to 70 atoms): 45 to 80 s each on 16 vCPUs (AMD EPYC).", "RPBE single point on a slab, with a search for lower electronic states, 2 runs (64 to 70 atoms): 29 to 53 s each on 16 vCPUs (AMD EPYC, Intel Xeon).", "rev-vdW-DF2 force constants of an adsorbate by finite differences in the DFT code (70 atoms): 4,403 s on 16 vCPUs (Intel Xeon)."]}